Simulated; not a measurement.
{"formula": "AgSe2", "space_group": "Pnnm", "property": "Raman spectrum", "method": {"name": "harmonic modes at Γ, from force constants by perturbation theory in r²SCAN", "program": "The DFT code, with our own scripts for the modes and their symmetries", "known_error": "In our tests on 8 metals, half of 23 measured Raman lines were met within 2.1%, but three were 13 to 15% off."}, "notes": ["Only a few kinds of bond are examined in naming a mode's motion, so it may also stretch others.", "The lines' areas aren't calculated.", "The k-points can move a metal's low modes far: in our tests a denser mesh raised one by half in one metal, and made a large imaginary one real in another."], "caution": "Some of these results are doubtful; see the notes after them.", "structure": {"cell": {"a": 5.275, "b": 6.584, "c": 4.063}, "sites": [["Ag", "2a", 0, 0, 0], ["Se", "4g", 0.1737, 0.3933, 0]], "relaxed_in": "r²SCAN", "starting_structure": "a calculated one from the Alexandria database"}, "values": {"lines_allowed_by_symmetry": 6, "strongest_line_cm-1": null, "strongest_line_percent_of_area": null, "strongest_line_efficiency_1e-9_per_cm_per_sr": null, "total_efficiency_1e-9_per_cm_per_sr": null, "lines": [{"frequency_cm-1": 96, "symmetry": "B3g", "kinetic_energy_and_motion": "Se 100%; turns Se₂ groups"}, {"frequency_cm-1": 104, "symmetry": "B2g", "kinetic_energy_and_motion": "Se 100%; turns Se₂ groups"}, {"frequency_cm-1": 118, "symmetry": "Ag", "kinetic_energy_and_motion": "Se 100%; turns Se₂ groups"}, {"frequency_cm-1": 144, "symmetry": "B1g", "kinetic_energy_and_motion": "Se 100%; turns Se₂ groups"}, {"frequency_cm-1": 286, "symmetry": "Ag", "kinetic_energy_and_motion": "Se 100%; stretches Se–Se"}, {"frequency_cm-1": 287, "symmetry": "B1g", "kinetic_energy_and_motion": "Se 100%; stretches Se–Se"}], "optical_modes_by_where_symmetry_allows_them": {"Raman": "2Ag + 2B1g + B2g + B3g", "infrared": "B1u + 3B2u + 3B3u", "neither Raman nor infrared": "2Au"}}, "ground_state": {"method": "r²SCAN", "program": "dft", "energy_above_hull_meV_per_atom": 0, "magnetic_order": "none"}, "notes_on_the_results": {"notes": ["In r²SCAN the crystal has no gap, so any laser would be in resonance.", "A separate calculation of its harmonic spectrum, by frozen waves, found no imaginary mode at its own wavevectors."]}, "run_times": {"this_property": ["r²SCAN DFPT Γ-point phonons with their ground state (6 atoms, 630 k-points): 15 min on 16 vCPUs (Intel Xeon)."]}}